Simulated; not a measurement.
{"formula": "Cs2TcH9", "space_group": "P-62m", "property": "electric field gradients and quadrupole couplings", "method": {"name": "r²SCAN", "program": "dft", "known_error": "In our tests on 74 crystals, 83 quadrupole couplings of various elements lay typically 10% from the measured ones, and within 25% four times in five, though small ones can be far off."}, "notes": ["The gradients are for atoms at rest. Vzz is the tensor's principal value of largest size. A coupling is the size of eQVzz/h, for the isotope's tabulated quadrupole moment Q (Stone, IAEA, INDC(NDS)-0833, 2021). A site's number counts its element's sites in the structure's order.", "Our tests had no ²H.", "The remaining notes are on the crystal's structure and ground state.", "The gap in r²SCAN is typically 20 to 30% too narrow, by our tests."], "structure": {"cell": {"a": 10.442, "c": 6.062}, "sites": [["Cs", "3f", 0.4101, 0, 0], ["Cs", "3g", 0.739, 0, 0.5], ["Tc", "1a", 0, 0, 0], ["Tc", "2d", "1/3", "2/3", 0.5], ["H", "3f", 0.8415, 0, 0], ["H", "6i", 0.1147, 0, 0.1938], ["H", "6k", 0.1599, 0.529, 0.5], ["H", "12l", 0.236, 0.6924, 0.3011]], "relaxed_in": "r²SCAN", "starting_structure": "a guess, made by putting other elements into another crystal's structure, and relaxing or resizing it with learned potentials"}, "values": {"sites": {"Cs1": {"Vzz_1e21_V_per_m2": 5.34, "asymmetry": 0.45, "Vzz_axis": "at right angles to c", "isotope": "133Cs", "quadrupole_coupling_size_MHz": 0.443, "highest_NQR_line_MHz": 0.093}, "Cs2": {"Vzz_1e21_V_per_m2": -4.95, "asymmetry": 0.69, "Vzz_axis": "at right angles to c", "isotope": "133Cs", "quadrupole_coupling_size_MHz": 0.411, "highest_NQR_line_MHz": 0.084}, "Tc1": {"Vzz_1e21_V_per_m2": -0.93, "asymmetry": 0.0, "isotope": "99Tc", "quadrupole_coupling_size_MHz": 2.9, "highest_NQR_line_MHz": 0.483}, "Tc2": {"Vzz_1e21_V_per_m2": 1.63, "asymmetry": 0.0, "isotope": "99Tc", "quadrupole_coupling_size_MHz": 5.08, "highest_NQR_line_MHz": 0.846}, "H1": {"Vzz_1e21_V_per_m2": 1.23, "asymmetry": 0.08, "isotope": "2H", "quadrupole_coupling_size_MHz": 0.085, "highest_NQR_line_MHz": 0.065}, "H2": {"Vzz_1e21_V_per_m2": 1.16, "asymmetry": 0.03, "isotope": "2H", "quadrupole_coupling_size_MHz": 0.08, "highest_NQR_line_MHz": 0.061}, "H3": {"Vzz_1e21_V_per_m2": 1.21, "asymmetry": 0.03, "isotope": "2H", "quadrupole_coupling_size_MHz": 0.083, "highest_NQR_line_MHz": 0.063}, "H4": {"Vzz_1e21_V_per_m2": 1.14, "asymmetry": 0.02, "isotope": "2H", "quadrupole_coupling_size_MHz": 0.079, "highest_NQR_line_MHz": 0.059}}}, "ground_state": {"method": "r²SCAN", "program": "dft", "energy_above_hull_meV_per_atom": 0, "magnetic_order": "none"}, "notes_on_the_results": {"notes": ["The remaining notes are on the crystal's structure and ground state.", "The crystal's relaxation began in space group Pm with 36 atoms in the primitive cell, and ended within 0.03 Å of the higher symmetry of space group P-62m."]}, "run_times": {"this_property": ["r²SCAN single point with electric field gradients (36 atoms, 64 k-points): 14 s on 16 vCPUs (Intel Xeon)."]}}